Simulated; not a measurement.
{"formula": "Y3Al5O12", "space_group": "Ia-3d", "property": "point defect", "of": {"defect": "Co on Y's site"}, "method": {"name": "HSE06 supercell at one k-point, with the atoms relaxed from where r²SCAN left them after a search in PBEsol, and corrected for its size", "program": "VASP 6.6.1, with our DFT code for the band gap and the permittivities, and pydefect 0.10.1 for the correction", "known_error": "Twelve levels of V to Ni in five semiconductors, none an oxide or halide, lay 0.2 eV too near the valence band on average and up to 0.75; those tests had no relaxation in the hybrid. This method failed a later check on 3d metals on a host atom's site, though it would have passed without the cases in Ge. It missed 10 of 29 measured levels, and we allowed at most a fifth. With each missed one put at a band edge, it was off by 22% of the gap on average, and a guess of mid-gap by 22%. That leaves out 16 more, which it hadn't settled or hadn't been run for. Of the 14 in hosts other than Ge it missed 1, and was off by 9%, against that guess's 22%."}, "notes": ["VASP then relaxed the perfect cell and ten of the defect's structures in HSE06, on the same lattice. The perfect cell's atoms moved by up to 0.01 Å, which gained 0.02 eV, and the defect's structures were given the same moves beforehand. The valence-band top is the perfect cell's highest level, moved by r²SCAN's step from its k-point to the true top. The gap of 6.31 eV is HSE06's by our DFT code on r²SCAN's structure, plus the 0.05 eV by which relaxing widened it at the cell's k-point.", "An electron that might trap itself beside it wasn't sought.", "The remaining notes are on the crystal's structure and ground state.", "The gap in r²SCAN is typically 20 to 30% too narrow, by our tests."], "caution": "Some of these results are doubtful; see the notes after them.", "structure": {"cell": {"a": 12.01}, "sites": [["Y", "24c", 0.125, 0, 0.25], ["Al", "16a", 0, 0, 0], ["Al", "24d", 0.375, 0, 0.25], ["O", "96h", 0.0307, 0.0504, 0.6489]], "relaxed_in": "r²SCAN", "starting_structure": "a measured one from the Crystallography Open Database"}, "values": {"stable_charges": null, "transition_levels": null}, "ground_state": {"method": "r²SCAN", "program": "our DFT code", "energy_above_hull_meV_per_atom": 0, "magnetic_order": "none"}, "notes_on_the_results": {"notes": ["Charges from +4 to −4 were calculated, in a supercell of 80 atoms whose images lie 10.4 Å apart. There, at one mean-value k-point, away from Γ, VASP relaxed 69 defect structures with PBEsol, and then, with r²SCAN, the best at each charge that the defect held. A relaxation stops, often at its first step in the second functional, once it is predicted to gain under 4 meV more in the first or 8 meV in the second, and that gain is counted. One that runs out of steps may have up to 50 meV left. The size correction (after Kumagai and Oba) uses a static permittivity of 11.1.", "The defect's levels aren't settled, since at a charge of −3 and −4 a run didn't finish or didn't settle. The study goes on without counting those runs of the defect, so none of the numbers below is settled.", "Its levels in HSE06 aren't settled, since not every run finished soundly.", "Counting from the valence-band top, the study from r²SCAN's energies, in HSE06's gap of 6.26 eV on r²SCAN's structure, has (+2/+1) at 0.51 eV; (+1/0) at 0.90 eV; (0/−1) at 2.23 eV; (−1/−2) at 5.73 eV.", "These further numbers aren't settled. By HSE06's own states, at +4, +3, +2, 0, −1, −2, −3 and −4, (+3/0) lies 0.28 eV above the valence-band top, (0/−1) lies 1.67 eV above the valence-band top and (−1/−2) lies 0.37 eV below the conduction-band bottom.", "No functional gave this defect settled charges or levels, so there are none to compare.", "Across a series of dopants on Y's site in this crystal, r²SCAN, HSE06 and DD-RSH-CAM agree on the trend of the levels that all three give as values. Among 6 dopants, 28 pairs of those levels have the same charges and lie at least 5% of the gap apart in some functional, and all three put 28 of these pairs in the same order. That leaves out any level that one of them doesn't settle, on which they may agree less. On whether a dopant can turn positive, negative, both or neither anywhere in the gap, they agree for 5 of the 6 whose stable charges all three give."]}, "run_times": {"this_property": ["Our DFT code, r²SCAN single point (80 atoms, 3×3×3 k-mesh): 9 s on 16 vCPUs (AMD EPYC).", "Our DFT code, HSE06 single point with band energies (80 atoms, 2×2×2 k-mesh, bands at 1 k-point): 2.5 min on 32 vCPUs (AMD EPYC).", "Our DFT code, r²SCAN single point with band energies (80 atoms, 3×3×3 k-mesh, bands at 4 k-points): 14 s on 16 vCPUs (AMD EPYC).", "Our DFT code, r²SCAN DFPT Γ-point phonons, permittivity and Born charges with their ground state (80 atoms, 3×3×3 k-mesh, further k-points of its own for the field's response): 4.8 min on 16 vCPUs (AMD EPYC).", "pydefect, finite-size charge corrections, 83 runs: 1 to 4 s each on 4 vCPUs, summing to 3.2 min.", "Its runs, timed or not, include those on the perfect crystal, and the semilocal search for the defect's structures."]}}